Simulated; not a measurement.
{"formula": "CsNa2LiH4", "space_group": "Cmcm", "property": "relaxed structure and formation energy", "method": {"name": "r²SCAN", "program": "dft", "known_error": "On compounds other than oxides and halides in our tests, it missed measured formation enthalpies by 0.06 eV per atom and volumes by 1.6% on average. Its competing phases and elements may have used any of our builds. Put on one zero, their energies agreed within 0.13 meV per atom in nine of ten, but about one magnetic run in fifty ended in another state."}, "notes": ["A learned potential took the relaxation's first steps, and DFT finished it. No distortion of lower symmetry was looked for, except any that an order of spins or orbitals brings, so the crystal may be unstable against one.", "The hull is built from a list of measured and predicted phases of these elements, in the same method. Most of those were relaxed by a learned potential and then loosely by DFT, which in a few left the potential's cell as it was.", "The formation energy leaves out zero-point energy, which matters with so much hydrogen.", "A label such as H1 counts that element's sites, in the structure's order.", "The formation energy is relative to bcc Cs, bcc Na, bcc Li and H₂ molecules.", "Our list of phases has no other structure of this formula, so none was compared.", "The gap in r²SCAN is typically 20 to 30% too narrow, by our tests."], "values": {"formation_energy_eV_per_atom": -0.294, "energy_above_hull_meV_per_atom": 36, "cohesive_energy_eV_per_atom": 2.01, "band_gap_eV": 3.62, "gap_is_direct": false, "least_direct_gap_eV": 3.67, "density_g_per_cm3": 2.35, "volume_Å3_per_atom": 16.8, "magnetic_order": "none", "dimensions_of_bonding": 3, "is_polar": false, "nearest_neighbours_Å": {"Li–H": 1.87, "Na–H": 2.36, "Cs–H": 3.07}, "neighbours": {"Cs": "8 H (4 at 3.07, 2 at 3.14 and 2 at 3.21 Å)", "Na": "6 H at 2.36 to 2.56 Å [NaH₆ octahedron, angles 76 to 103°]", "Li": "4 H (2 at 1.87 and 2 at 1.99 Å) [LiH₄, with angles of 102, 118 and 131°]", "H1": "4 Na at 2.56 Å and 2 Cs at 3.21 Å", "H2": "2 Li at 1.99 Å (131° apart), 2 Na at 2.46 Å and 2 Cs at 3.14 Å", "H3": "1 Li at 1.87 Å, 3 Na (1 at 2.36 and 2 at 2.44 Å) and 2 Cs at 3.07 Å"}, "shortest_distances_of_other_pairs_Å": {"Na–Li": 3.06, "Cs–Li": 3.38, "Na–Na": 3.5, "Cs–Cs": 3.62, "Li–Li": 3.62, "Cs–Na": 3.99}, "lowest_mixture_of_other_formulas": [{"formula": "NaH", "space_group": "Fm-3m", "share_of_atoms": 0.5, "formation_energy_eV_per_atom": -0.288, "structure_is_from": "the Materials Project"}, {"formula": "CsLiH2", "space_group": "C2/c", "share_of_atoms": 0.5, "formation_energy_eV_per_atom": -0.37, "structure_is_by_analogy": true}], "energy_above_that_mixture_meV_per_atom": 36}, "structure": {"cell": {"a": 3.624, "b": 12.467, "c": 11.895}, "sites": [["Cs", "4c", 0, 0.0972, 0.25], ["Na", "8f", 0, 0.3618, 0.0457], ["Li", "4c", 0, 0.8257, 0.25], ["H", "4a", 0, 0, 0], ["H", "4c", 0, 0.3914, 0.25], ["H", "8f", 0, 0.2513, 0.6154]], "relaxed_in": "r²SCAN", "before_relaxation": {"source": "a calculated one from the Alexandria database", "space_group": "Cmcm", "cell": {"a": 3.621, "b": 12.411, "c": 11.857}, "sites": [["Cs", "4c", 0, 0.0977, 0.25], ["Na", "8f", 0, 0.3626, 0.0452], ["Li", "4c", 0, 0.8266, 0.25], ["H", "4a", 0, 0, 0], ["H", "4c", 0, 0.3922, 0.25], ["H", "8f", 0, 0.2518, 0.6157]]}}, "notes_on_the_results": {"notes": ["Through its 6 H, Na shares edges with 5 Na and 2 Li, and corners with 3 Na (Na–H–Na 163 to 180°) and 1 Li. Through its 4 H, Li shares edges with 4 Na, and corners with 2 Na and 2 Li (Li–H–Li 131°). That count leaves out Cs.", "No moments survive from a start with parallel spins.", "The band gap is indirect, from Γ to the zone-boundary point k = (0.5, 0.5, 0). The least direct gap lies at the zone-boundary point k = (0.5, 0.5, 0). Here k is in the reciprocal axes of the conventional cell."]}, "run_times": {"relaxation_and_ground_state": ["The learned potential PET-MAD, first guess at the structure, which DFT may not use (16 atoms): 14 s on 4 vCPUs (AMD EPYC).", "r²SCAN single point (16 atoms, 48 k-points, spin-polarised): 14 s on 4 vCPUs (Intel Xeon).", "r²SCAN relaxation, 2 runs (16 atoms, 48 k-points): 12 s (5 steps) and 17 s (4 steps) on 4 vCPUs (Intel Xeon).", "r²SCAN relaxation (16 atoms, 180 k-points, 2 steps): 6 s on 16 vCPUs (Intel Xeon).", "r²SCAN single point with band energies (16 atoms, 48 k-points, bands at 51 k-points): 6 s on 16 vCPUs (Intel Xeon).", "r²SCAN single point with band energies (16 atoms, 48 k-points, bands at 9 k-points): 7 s on 4 vCPUs (Intel Xeon).", "Together these used 7.5 vCPU-minutes."]}}